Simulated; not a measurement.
{"series": "Core levels after a step on hydroxylated α-Al₂O₃(0001), with 15.3 bridging OH per nm²: AlMe₂(OiPr) monomer loses one Me after another, the first as it arrives from the gas", "what_changes": "the number of ligands already lost", "about": "These values are gathered from the members' own records, and the series may have further members that aren't given here. A pair of members is compared in the methods that have both. The methods disagree on it if two put it in opposite orders, each by more than any stated margin, and it's otherwise too close to tell if one is within that margin. Signs are counted likewise. A percentage is null where the mean size is within the margin. Agreement between methods doesn't show that they're right.", "quantities": [{"quantity": "Al 2p3/2 binding energy from the clean face's vacuum level, in eV", "methods_and_checks": ["Plane-wave PAW DFT in VASP 6.6.1, as the difference of total energies with and without a core hole, corrected on a surface for the hole's periodic images. Each functional takes the same structure, which r²SCAN+rVV10 in our DFT code relaxed, mostly from a learned potential's proposal. Each element's binding energies are tied to one measured line, so the functionals' agreement on their size shows little, and it's their changes between members that test them. The runs have a frozen core, and on our test molecules r²SCAN's 2p shifts of Al, Si, P and S were on average 6 to 7% larger than all-electron PySCF's, by up to 0.6 eV, and some metals' were off by as large a share or more. A small shift whose initial- and final-state parts nearly cancel can be off by a larger one. A member with unlike atoms of an element gives the sort that its note names. Unless the quantity names an element, that atom can be of another element from one member to the next, as the one that binds comes first. Outside metals each face has its own zero, its vacuum level, so a change of binding energy between faces includes that of their potentials, and spectra wouldn't show it as it stands. Members can differ in their site and coverage, and their own records have the known errors."], "members": [{"member": "0", "note": "2p3/2 of Al in C4H10AlO, bonded to O and C, and to 3 O of the surface; its sort is unchecked against measurements", "r²SCAN": 77.53, "HSE06": 77.47, "PBEsol": 77.37}, {"member": "1", "note": "2p3/2 of Al in C3H7AlO, bonded to O, and to 3 O of the surface; its sort is unchecked against measurements", "r²SCAN": 77.34, "HSE06": 77.29, "PBEsol": 77.2}], "agreement": {"margin": 0.1, "all methods": {"on_each_member's_sign": {"agree": 2, "disagree": 0}, "on_each_pair's_order": {"agree": 1, "disagree": 0}}, "HSE06 against r²SCAN": {"on_each_member's_sign": {"agree": 2, "disagree": 0}, "on_each_pair's_order": {"agree": 1, "disagree": 0}, "mean_difference": -0.055, "mean_absolute_difference_as_percent_of_the_mean_size": 0.1, "mean_absolute_difference_in_changes_between_members_as_percent_of_their_mean_size": 5.3}, "PBEsol against r²SCAN": {"on_each_member's_sign": {"agree": 2, "disagree": 0}, "on_each_pair's_order": {"agree": 1, "disagree": 0}, "mean_difference": -0.15, "mean_absolute_difference_as_percent_of_the_mean_size": 0.2, "mean_absolute_difference_in_changes_between_members_as_percent_of_their_mean_size": 10.5}}}, {"quantity": "O 1s binding energy from the clean face's vacuum level, in eV", "methods_and_checks": ["Plane-wave PAW DFT in VASP 6.6.1, as the difference of total energies with and without a core hole, corrected on a surface for the hole's periodic images. Each functional takes the same structure, which r²SCAN+rVV10 in our DFT code relaxed, mostly from a learned potential's proposal. Each element's binding energies are tied to one measured line, so the functionals' agreement on their size shows little, and it's their changes between members that test them. The runs have a frozen core, and on our test molecules r²SCAN's 2p shifts of Al, Si, P and S were on average 6 to 7% larger than all-electron PySCF's, by up to 0.6 eV, and some metals' were off by as large a share or more. A small shift whose initial- and final-state parts nearly cancel can be off by a larger one. A member with unlike atoms of an element gives the sort that its note names. Unless the quantity names an element, that atom can be of another element from one member to the next, as the one that binds comes first. Outside metals each face has its own zero, its vacuum level, so a change of binding energy between faces includes that of their potentials, and spectra wouldn't show it as it stands. Members can differ in their site and coverage, and their own records have the known errors."], "members": [{"member": "0", "note": "1s of O in C4H10AlO, bonded to C and Al; its sort is unchecked against measurements", "r²SCAN": 534.63, "HSE06": 534.55, "PBEsol": 534.8}, {"member": "1", "note": "1s of O in C3H7AlO, bonded to C and Al; its sort is unchecked against measurements", "r²SCAN": 534.79, "HSE06": 534.74, "PBEsol": 534.9}], "agreement": {"margin": 0.1, "all methods": {"on_each_member's_sign": {"agree": 2, "disagree": 0}, "on_each_pair's_order": {"agree": 0, "disagree": 0, "too_close_to_tell": 1}}, "HSE06 against r²SCAN": {"on_each_member's_sign": {"agree": 2, "disagree": 0}, "on_each_pair's_order": {"agree": 1, "disagree": 0}, "mean_difference": -0.065, "mean_absolute_difference_as_percent_of_the_mean_size": 0.0, "mean_absolute_difference_in_changes_between_members_as_percent_of_their_mean_size": 18.8}, "PBEsol against r²SCAN": {"on_each_member's_sign": {"agree": 2, "disagree": 0}, "on_each_pair's_order": {"agree": 0, "disagree": 0, "too_close_to_tell": 1}, "mean_difference": 0.14, "mean_absolute_difference_as_percent_of_the_mean_size": 0.0, "mean_absolute_difference_in_changes_between_members_as_percent_of_their_mean_size": 37.5}}}, {"quantity": "C 1s binding energy from the clean face's vacuum level, in eV", "methods_and_checks": ["Plane-wave PAW DFT in VASP 6.6.1, as the difference of total energies with and without a core hole, corrected on a surface for the hole's periodic images. Each functional takes the same structure, which r²SCAN+rVV10 in our DFT code relaxed, mostly from a learned potential's proposal. Each element's binding energies are tied to one measured line, so the functionals' agreement on their size shows little, and it's their changes between members that test them. The runs have a frozen core, and on our test molecules r²SCAN's 2p shifts of Al, Si, P and S were on average 6 to 7% larger than all-electron PySCF's, by up to 0.6 eV, and some metals' were off by as large a share or more. A small shift whose initial- and final-state parts nearly cancel can be off by a larger one. A member with unlike atoms of an element gives the sort that its note names. Unless the quantity names an element, that atom can be of another element from one member to the next, as the one that binds comes first. Outside metals each face has its own zero, its vacuum level, so a change of binding energy between faces includes that of their potentials, and spectra wouldn't show it as it stands. Members can differ in their site and coverage, and their own records have the known errors."], "members": [{"member": "0", "note": "1s of C in C4H10AlO, bonded to 3 H and Al; its sort is unchecked against measurements", "r²SCAN": 287.41, "HSE06": 287.44, "PBEsol": 287.53}, {"member": "1", "note": "1s of C in C3H7AlO, bonded to H, O and 2 C; its sort is unchecked against measurements", "r²SCAN": 290.23, "HSE06": 290.26, "PBEsol": 290.26}], "agreement": {"margin": 0.1, "all methods": {"on_each_member's_sign": {"agree": 2, "disagree": 0}, "on_each_pair's_order": {"agree": 1, "disagree": 0}}, "HSE06 against r²SCAN": {"on_each_member's_sign": {"agree": 2, "disagree": 0}, "on_each_pair's_order": {"agree": 1, "disagree": 0}, "mean_difference": 0.03, "mean_absolute_difference_as_percent_of_the_mean_size": 0.0, "mean_absolute_difference_in_changes_between_members_as_percent_of_their_mean_size": 0.0}, "PBEsol against r²SCAN": {"on_each_member's_sign": {"agree": 2, "disagree": 0}, "on_each_pair's_order": {"agree": 1, "disagree": 0}, "mean_difference": 0.075, "mean_absolute_difference_as_percent_of_the_mean_size": 0.0, "mean_absolute_difference_in_changes_between_members_as_percent_of_their_mean_size": 3.2}}}, {"quantity": "shift from the substrate's own line, of a surface atom that the species has changed, in eV", "methods_and_checks": ["Plane-wave PAW DFT in VASP 6.6.1, as the difference of total energies with and without a core hole, corrected on a surface for the hole's periodic images. Each functional takes the same structure, which r²SCAN+rVV10 in our DFT code relaxed, mostly from a learned potential's proposal. Each element's binding energies are tied to one measured line, so the functionals' agreement on their size shows little, and it's their changes between members that test them. The runs have a frozen core, and on our test molecules r²SCAN's 2p shifts of Al, Si, P and S were on average 6 to 7% larger than all-electron PySCF's, by up to 0.6 eV, and some metals' were off by as large a share or more. A small shift whose initial- and final-state parts nearly cancel can be off by a larger one. A member with unlike atoms of an element gives the sort that its note names. Unless the quantity names an element, that atom can be of another element from one member to the next, as the one that binds comes first. Outside metals each face has its own zero, its vacuum level, so a change of binding energy between faces includes that of their potentials, and spectra wouldn't show it as it stands. Members can differ in their site and coverage, and their own records have the known errors."], "members": [{"member": "0", "note": "1s of surface O bonded to 2 Al, and to Al of the species; its sort is unchecked against measurements", "r²SCAN": -0.33, "HSE06": -0.33, "PBEsol": -0.33}, {"member": "1", "note": "1s of surface O bonded to 2 Al, and to Al of the species; its sort is unchecked against measurements", "r²SCAN": -0.24, "HSE06": -0.23, "PBEsol": -0.24}], "agreement": {"margin": 0.1, "all methods": {"on_each_member's_sign": {"agree": 2, "disagree": 0}, "on_each_pair's_order": {"agree": 0, "disagree": 0, "too_close_to_tell": 1}}, "HSE06 against r²SCAN": {"on_each_member's_sign": {"agree": 2, "disagree": 0}, "on_each_pair's_order": {"agree": 0, "disagree": 0, "too_close_to_tell": 1}, "mean_difference": 0.005, "mean_absolute_difference_as_percent_of_the_mean_size": 1.8, "mean_absolute_difference_in_changes_between_members_as_percent_of_their_mean_size": null}, "PBEsol against r²SCAN": {"on_each_member's_sign": {"agree": 2, "disagree": 0}, "on_each_pair's_order": {"agree": 0, "disagree": 0, "too_close_to_tell": 1}, "mean_difference": 0.0, "mean_absolute_difference_as_percent_of_the_mean_size": 0.0, "mean_absolute_difference_in_changes_between_members_as_percent_of_their_mean_size": null}}}]}